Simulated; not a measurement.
{"material": "amorphous SiO₂/largely crystalline HfO₂ with an oxide layer of 75% Li and 25% Dy", "family": "dipole layers between amorphous silica and largely crystalline hafnia", "design": {"dopant": "Li", "codopant": "Dy", "share": 25}, "added_cations_1e14_per_cm2": {"Dy": 1.81, "Li": 5.44}, "method": "Learned potentials made this structure. NEP89 quenched the two films, and PET-MAD relaxed them, and then, with every mass set to 25 u, melted the middle of the stack at 5000 K, held it at 3200 K for 4.5 ps, cooled it to 1400 K in 9 ps and then to 100 K, and relaxed it. r²SCAN in our DFT code at 500 eV (PAW, Γ point, dipole correction) then relaxed it for up to 12 steps, towards 0.12 eV/Å. Atoms tagged 0 stayed where the potentials put them, and those tagged 2 moved as one body. The undoped stacks' and crystalline oxides' values were calculated beforehand in our DFT code, with the same PAW files. A threshold shift is the vacuum step of a blank, which is the same stack with a layer of HfO₂, less this stack's. The learned potential is poor for open 4f shells, so it melted Y in place of Dy, and only the DFT relaxation tells the two apart. There Dy is trivalent, with its 4f electrons held in the core, so their levels are left out of the gap.", "check_against_measurements": "This method missed its check: for six elements, differences between mean shifts were 0.32 V off, where 0.25 was allowed and predicting no change gives 0.44. That supports a large change's direction, and not its size. The other quantities are unchecked. Measured with Dy alone, in other stacks: about −0.25 V from a 1 nm cap, of which an unknown share reached the interface (Van Elshocht et al., Journal of Vacuum Science and Technology B 27, 209, 2009). No measured shift was compared for Li.", "limits": "There is no silicon channel, gate metal or fixed charge, and the layer was put at the interface by hand. The potentials have no explicit long-range electrostatics. PET-MAD's energies favour large dipoles more than r²SCAN's do, so it probably exaggerates differences between layers. The slab's free faces can set its gap. The melt's height is fixed by an assumed volume for each oxide, which the added thickness mostly repeats.", "note": "This is one small glass. Its step scatters from glass to glass by 0.6 to 1.2 V, depending on the layer, so only the mean of many is a prediction. A state's shares are as our DFT code divides it among the atoms, and another division would give other shares.", "caution": "Some of these results are doubtful; see the notes after them.", "zero_of_the_shifts": "The blank only adds HfO₂ to HfO₂, which should shift nothing, yet its vacuum step lies 0.26 ± 0.05 V from that of the stack with no layer, for an unknown cause. So the zero of these shifts is unsure by about that much, and those from the blank were mostly more negative than the measured ones.", "threshold_shift_of_all_cells_V": {"mean": -0.707, "standard_error": 0.075, "cells": 128, "mean_from_the_stack_with_no_layer": -0.443}, "r2SCAN": {"vacuum_step_hafnia_less_silica_eV": 0.231, "slab_gap_eV": 4.067, "highest_filled_state_shares": {"Si": 0.0, "O": 0.95, "Hf": 0.05, "Dy": 0.0, "Li": 0.0}, "lowest_empty_state_shares": {"Si": 0.25, "O": 0.67, "Hf": 0.01, "Dy": 0.0, "Li": 0.06}, "threshold_shift_V": -2.323, "largest_force_left_eV_per_angstrom": 0.094, "dopants": {"Dy": {"effective_coordination_number": 5.39, "oxygen_bond_angstrom": 2.239, "share_of_its_oxygens_on_Si": 0.5, "share_of_its_oxygens_on_Hf": 0.5}, "Li": {"effective_coordination_number": 2.66, "oxygen_bond_angstrom": 1.875, "share_of_its_oxygens_on_Si": 0.73, "share_of_its_oxygens_on_Hf": 0.4}}, "Si_O_Si_bridges": 44, "oxygens_on_one_Si": 8, "O_O_bonds": 0}, "structure_from_the_learned_potentials": {"cell_angstrom": [10.5, 10.5, 28.0], "elements": "Si O Si Si Si O O O O Si O O Si O O O O O Si O O Si O O Si Si O Si O Si O O O O Si O O Si O Si O O O Si Si O Si Si Si O Si O O O Si O O O O O O O O Si O O O O O Si O O O Hf Hf Hf Hf Hf Hf O Hf O Hf O O O O O Hf Hf O O O O Hf O O O Hf O O O O O Hf O O O O Hf Hf Hf Hf O O O O O O O O Hf O Hf O O O Hf O O O O Hf O O O O Hf O Hf O O Hf O Dy Li O Li Li Li O O O O Dy Li Li O", "tags": "11110110001110111110001100100110001001000111100100111100011001000011011112122121111121212221122221111212121121221211221111211221112211222222122211111111111111", "positions_angstrom": [[8.712, 8.238, 12.175], [9.638, 9.296, 12.876], [6.015, 7.62, 11.793], [2.388, 7.495, 9.712], [8.864, 7.868, 6.559], [10.124, 2.32, 12.493], [1.625, 6.403, 10.614], [5.533, 2.681, 6.896], [7.373, 4.471, 6.256], [2.384, 2.802, 9.112], [8.907, 6.721, 12.603], [8.675, 3.582, 10.606], [4.915, 4.9, 12.033], [10.433, 10.126, 8.787], [4.836, 10.353, 10.805], [8.725, 1.11, 10.024], [8.83, 8.398, 10.526], [3.519, 1.896, 9.871], [7.885, 7.488, 9.6], [9.747, 3.645, 5.608], [7.304, 3.575, 8.701], [9.928, 2.061, 5.988], [6.046, 6.084, 12.378], [2.127, 8.958, 18.508], [4.35, 5.27, 9.016], [6.373, 3.944, 7.407], [2.67, 8.868, 10.592], [0.784, 9.171, 7.775], [3.167, 4.187, 8.897], [1.874, 5.876, 12.14], [1.008, 4.477, 12.234], [6.188, 0.344, 5.878], [8.029, 0.079, 7.723], [1.421, 7.861, 8.461], [0.978, 2.928, 11.794], [2.064, 2.247, 7.649], [4.922, 0.519, 8.23], [8.792, 2.672, 13.499], [10.311, 8.581, 6.638], [8.949, 4.845, 6.389], [3.718, 6.763, 9.096], [1.467, 6.929, 13.212], [7.109, 8.519, 12.558], [8.512, 4.504, 9.25], [4.897, 1.073, 9.761], [1.906, 10.106, 7.092], [2.13, 1.106, 6.515], [7.774, 2.165, 10.791], [5.07, 1.144, 6.73], [5.334, 5.141, 7.748], [3.763, 9.481, 11.652], [4.547, 8.167, 12.187], [6.206, 1.915, 10.331], [8.207, 5.922, 9.894], [7.746, 10.481, 6.117], [3.649, 1.097, 5.932], [9.071, 6.394, 5.884], [5.105, 4.827, 10.395], [5.091, 3.628, 12.955], [9.815, 1.931, 7.617], [0.899, 1.515, 5.517], [3.383, 10.358, 12.96], [9.45, 4.824, 7.946], [9.256, 0.728, 8.556], [8.181, 7.773, 8.044], [7.981, 8.925, 5.678], [3.446, 5.519, 12.334], [7.673, 1.955, 12.411], [8.751, 1.072, 5.4], [2.307, 0.939, 13.657], [6.356, 7.657, 10.179], [1.109, 2.874, 10.139], [1.963, 1.002, 18.862], [7.27, 9.036, 22.171], [5.708, 7.267, 17.007], [9.02, 6.452, 21.072], [5.518, 1.2, 21.069], [3.809, 4.844, 18.437], [5.518, 6.45, 21.073], [1.02, 0.049, 13.968], [7.31, 4.76, 18.467], [8.439, 4.211, 13.594], [8.983, 2.227, 17.121], [3.774, 6.358, 17.089], [2.017, 10.331, 22.54], [2.45, 8.078, 15.484], [0.273, 5.044, 20.592], [2.039, 6.111, 18.988], [0.27, 9.039, 22.171], [2.018, 6.45, 21.076], [0.266, 10.293, 20.587], [3.85, 0.944, 17.016], [0.342, 6.146, 17.027], [3.767, 10.288, 20.585], [0.269, 3.787, 22.173], [7.27, 2.314, 20.781], [2.017, 2.637, 22.597], [5.635, 6.152, 18.868], [9.068, 7.453, 17.249], [9.039, 0.966, 18.828], [8.996, 6.152, 18.922], [9.02, 7.888, 22.598], [0.29, 0.888, 16.848], [5.518, 10.329, 22.542], [7.258, 10.004, 18.41], [0.27, 7.569, 20.781], [8.951, 1.915, 14.892], [2.125, 3.638, 18.524], [9.017, 10.33, 22.546], [3.742, 10.188, 18.536], [9.02, 1.201, 21.071], [3.769, 9.037, 22.17], [0.251, 10.091, 18.409], [2.019, 7.89, 22.6], [5.537, 0.906, 18.99], [7.209, 3.369, 16.874], [7.271, 10.287, 20.586], [3.768, 7.563, 20.784], [5.619, 7.058, 15.06], [7.39, 6.006, 16.84], [7.198, 0.892, 16.987], [5.549, 2.215, 17.377], [0.268, 2.321, 20.778], [2.062, 2.202, 17.05], [2.105, 1.925, 12.335], [7.27, 7.563, 20.782], [9.016, 5.079, 22.543], [1.958, 7.397, 17.233], [9.055, 8.958, 18.738], [5.225, 8.934, 18.174], [5.519, 2.637, 22.596], [3.765, 5.036, 20.59], [0.324, 4.723, 18.435], [9.038, 3.633, 18.63], [7.266, 5.037, 20.588], [3.768, 2.314, 20.782], [5.517, 5.078, 22.545], [3.768, 3.785, 22.173], [9.02, 2.638, 22.599], [2.016, 1.202, 21.068], [3.95, 3.483, 16.722], [5.519, 7.888, 22.596], [7.269, 3.785, 22.171], [2.019, 5.08, 22.552], [7.569, 6.147, 14.416], [5.744, 1.995, 12.628], [7.339, 8.558, 16.995], [10.401, 0.313, 12.442], [10.28, 0.685, 15.108], [3.85, 3.452, 14.686], [0.292, 3.351, 16.833], [9.114, 7.364, 15.224], [2.643, 1.935, 14.873], [0.211, 8.699, 16.849], [0.47, 8.324, 14.471], [9.149, 5.054, 12.06], [3.84, 7.443, 14.414], [5.517, 3.621, 18.799]]}, "structure_after_r2SCAN": {"cell_angstrom": [10.5, 10.5, 28.0], "elements": "Si O Si Si Si O O O O Si O O Si O O O O O Si O O Si O O Si Si O Si O Si O O O O Si O O Si O Si O O O Si Si O Si Si Si O Si O O O Si O O O O O O O O Si O O O O O Si O O O Hf Hf Hf Hf Hf Hf O Hf O Hf O O O O O Hf Hf O O O O Hf O O O Hf O O O O O Hf O O O O Hf Hf Hf Hf O O O O O O O O Hf O Hf O O O Hf O O O O Hf O O O O Hf O Hf O O Hf O Dy Li O Li Li Li O O O O Dy Li Li O", "tags": "11110110001110111110001100100110001001000111100100111100011001000011011112122121111121212221122221111212121121221211221111211221112211222222122211111111111111", "positions_angstrom": [[8.822, 8.19, 12.147], [9.773, 9.221, 12.848], [6.097, 7.581, 11.809], [2.39, 7.483, 9.705], [8.864, 7.868, 6.559], [10.207, 2.222, 12.392], [1.626, 6.362, 10.559], [5.533, 2.681, 6.896], [7.373, 4.471, 6.256], [2.384, 2.802, 9.112], [8.986, 6.649, 12.484], [8.694, 3.573, 10.601], [4.966, 4.847, 11.99], [10.433, 10.126, 8.787], [4.919, 10.266, 10.685], [8.73, 1.105, 10.016], [8.885, 8.388, 10.494], [3.535, 1.886, 9.863], [7.907, 7.486, 9.602], [9.747, 3.645, 5.608], [7.304, 3.575, 8.701], [9.928, 2.061, 5.988], [6.059, 6.043, 12.367], [2.552, 8.86, 18.338], [4.35, 5.27, 9.016], [6.373, 3.944, 7.407], [2.71, 8.832, 10.604], [0.784, 9.171, 7.775], [3.167, 4.187, 8.897], [1.902, 5.829, 12.079], [0.949, 4.479, 12.161], [6.188, 0.344, 5.878], [8.029, 0.079, 7.723], [1.421, 7.861, 8.461], [1.028, 2.92, 11.757], [2.064, 2.247, 7.649], [4.922, 0.519, 8.23], [8.937, 2.582, 13.463], [10.311, 8.581, 6.638], [8.949, 4.845, 6.389], [3.718, 6.763, 9.096], [1.531, 6.907, 13.118], [7.219, 8.469, 12.54], [8.512, 4.498, 9.255], [4.922, 1.072, 9.756], [1.906, 10.106, 7.092], [2.13, 1.106, 6.515], [7.802, 2.159, 10.806], [5.07, 1.144, 6.73], [5.334, 5.141, 7.748], [3.864, 9.45, 11.594], [4.631, 8.158, 12.199], [6.226, 1.906, 10.36], [8.194, 5.915, 9.866], [7.746, 10.481, 6.117], [3.649, 1.097, 5.932], [9.071, 6.394, 5.884], [5.154, 4.802, 10.353], [5.201, 3.572, 12.895], [9.815, 1.931, 7.617], [0.899, 1.515, 5.517], [3.568, 10.452, 12.827], [9.45, 4.824, 7.946], [9.256, 0.728, 8.556], [8.181, 7.773, 8.044], [7.981, 8.925, 5.678], [3.448, 5.371, 12.233], [7.747, 1.909, 12.422], [8.751, 1.072, 5.4], [2.494, 0.99, 13.557], [6.385, 7.655, 10.186], [1.109, 2.843, 10.111], [2.378, 0.89, 18.741], [7.702, 8.912, 22.05], [6.107, 7.192, 16.946], [9.452, 6.328, 20.951], [5.95, 1.076, 20.949], [4.21, 4.75, 18.317], [5.95, 6.326, 20.952], [1.217, 0.069, 13.792], [7.714, 4.655, 18.359], [8.636, 4.126, 13.563], [9.378, 2.135, 17.058], [4.177, 6.279, 16.97], [2.449, 10.207, 22.42], [2.782, 8.0, 15.319], [0.705, 4.92, 20.472], [2.45, 6.011, 18.849], [0.702, 8.915, 22.051], [2.45, 6.326, 20.956], [0.698, 10.169, 20.467], [4.262, 0.854, 16.888], [0.749, 6.041, 16.89], [4.199, 10.164, 20.465], [0.702, 3.663, 22.053], [7.702, 2.189, 20.661], [2.449, 2.513, 22.476], [6.044, 6.048, 18.754], [9.464, 7.346, 17.148], [9.456, 0.847, 18.72], [9.417, 6.035, 18.795], [9.452, 7.764, 22.478], [0.688, 0.783, 16.734], [5.95, 10.205, 22.422], [7.677, 9.911, 18.31], [0.702, 7.445, 20.661], [9.217, 1.827, 14.827], [2.533, 3.537, 18.415], [9.449, 10.206, 22.426], [4.154, 10.098, 18.418], [9.452, 1.077, 20.95], [4.202, 8.912, 22.049], [0.664, 9.974, 18.299], [2.451, 7.766, 22.479], [5.952, 0.803, 18.866], [7.616, 3.277, 16.778], [7.703, 10.162, 20.465], [4.2, 7.439, 20.664], [5.982, 7.053, 14.996], [7.769, 5.912, 16.728], [7.609, 0.795, 16.891], [5.956, 2.125, 17.275], [0.701, 2.197, 20.658], [2.446, 2.095, 16.976], [2.255, 2.078, 12.329], [7.702, 7.439, 20.662], [9.448, 4.955, 22.422], [2.357, 7.29, 17.08], [9.477, 8.843, 18.638], [5.63, 8.842, 18.078], [5.951, 2.513, 22.475], [4.197, 4.912, 20.469], [0.732, 4.632, 18.32], [9.443, 3.528, 18.54], [7.699, 4.913, 20.467], [4.2, 2.19, 20.662], [5.949, 4.954, 22.425], [4.2, 3.661, 22.052], [9.453, 2.514, 22.478], [2.448, 1.078, 20.947], [4.36, 3.404, 16.614], [5.951, 7.764, 22.476], [7.701, 3.661, 22.05], [2.451, 4.956, 22.432], [7.864, 6.082, 14.374], [5.82, 1.914, 12.633], [7.746, 8.463, 16.914], [10.498, 0.234, 12.353], [10.582, 0.674, 15.028], [4.138, 3.401, 14.664], [0.685, 3.253, 16.736], [9.462, 7.271, 15.116], [2.921, 1.88, 14.814], [0.593, 8.596, 16.735], [0.744, 8.351, 14.425], [9.44, 4.981, 12.088], [4.255, 7.477, 14.371], [5.92, 3.522, 18.691]]}, "notes_on_the_results": {"known_limit": "Where our DFT code holds a lanthanide's 4f shell in the core, it uses pslibrary's PAW files with an added f projector. That projector was set by agreement with VASP, so a repeat in VASP isn't wholly independent. "}, "run_times": ["melt and quench of 2 cells with the learned potential PET-MAD, 64 runs (158 atoms): 2,567 to 4,824 s each on 4 vCPUs (AMD EPYC, Intel Xeon).", "r²SCAN relaxation in our DFT code, 128 runs (158 atoms): 110 to 700 s each on 16 vCPUs (AMD EPYC, Intel Xeon).", "HSE06 single point in our DFT code, 4 runs (158 atoms): 462 to 659 s each on 16 vCPUs (AMD EPYC)."]}